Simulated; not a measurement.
{"formula": "CaAuIn5", "space_group": "P4/mmm", "property": "electric field gradients and quadrupole couplings", "method": {"name": "r²SCAN", "program": "dft", "known_error": "These runs use's own PAW data, which differ from the ground state's."}, "notes": ["The gradients are for atoms at rest. Vzz is the tensor's principal value of largest size. A coupling is the size of eQVzz/h, for the isotope's tabulated quadrupole moment Q (Stone, IAEA, INDC(NDS)-0833, 2021). A site's number counts its element's sites in the structure's order.", "Spin–orbit coupling is left out, which can move the gradients at and beside Au and In. In our tests it moved some heavy elements' by next to nothing, and Bi's in Bi₂Se₃ by over half.", "At Ca, In1 and In2, a coarser mesh of k-points may change the gradient by up to a quarter, or by 0.04 × 10²¹ V/m² where it is small."], "caution": "Some of these results are doubtful; see the notes after them.", "structure": {"cell": {"a": 4.811, "c": 7.525}, "sites": [["Ca", "1a", 0, 0, 0], ["Au", "1b", 0, 0, 0.5], ["In", "1c", 0.5, 0.5, 0], ["In", "4i", 0, 0.5, 0.2914]], "relaxed_in": "r²SCAN", "starting_structure": "a calculated one from the Alexandria database"}, "values": {"sites": {"Ca": {"Vzz_1e21_V_per_m2": 0.34, "asymmetry": 0.0, "isotope": "43Ca", "quadrupole_coupling_size_MHz": 0.331, "highest_NQR_line_MHz": 0.071}, "Au": {"Vzz_1e21_V_per_m2": 2.75, "asymmetry": 0.0, "Vzz_axis": "along c", "isotope": "197Au", "quadrupole_coupling_size_MHz": 36.3, "highest_NQR_line_MHz": 18.2}, "In1": {"Vzz_1e21_V_per_m2": 5.16, "asymmetry": 0.0, "isotope": "115In", "quadrupole_coupling_size_MHz": 96.4, "highest_NQR_line_MHz": 16.1}, "In2": {"Vzz_1e21_V_per_m2": 12.8, "asymmetry": 0.05, "isotope": "115In", "quadrupole_coupling_size_MHz": 240, "highest_NQR_line_MHz": 39.9}}}, "ground_state": {"method": "r²SCAN", "program": "dft", "energy_above_hull_meV_per_atom": 41, "magnetic_order": "none"}, "notes_on_the_results": {"notes": ["At Au, a coarser mesh of k-points changes the gradient by 8%.", "By Löwdin's projections in the DFT code, Au's d orbitals hold 9.58 electrons, and dxy + dx²−y² − (dxz + dyz)/2 − dz² is −0.02, with z along the axis of Vzz. These counts move charge from anions to cations, so they compare only between sites with like neighbours, and to about 0.03 electron. A positive imbalance makes Vzz more positive, but uneven p orbitals, which aren't counted, often outweigh it.", "The gradient at Au is less sure than the known error says. Those of linear gold(I) were 11 to 38% too small, and those of square-planar gold(III) up to 1.9 mm/s off, most of all where the measured one is near zero."]}, "run_times": {"this_property": ["r²SCAN single point with electric field gradients (7 atoms, 2,268 k-points): 41 s on 4 vCPUs (Intel Xeon).", "r²SCAN single point with electric field gradients on a coarser k-mesh as a check (7 atoms, 1,210 k-points): 23 s on 4 vCPUs (Intel Xeon).", "r²SCAN single point (7 atoms, 512 k-points): 18 s on 4 vCPUs (AMD EPYC).", "Together these used 5.5 vCPU-minutes."]}}